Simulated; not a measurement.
{"formula": "FrIF4", "space_group": "I4/mcm", "property": "spin–orbit splittings at the band edges", "method": {"name": "r²SCAN with spin–orbit coupling", "program": "dft", "known_error": "In our tests on 11 semiconductors with no atom heavier than tellurium, r²SCAN's split-off energies were typically 5% under the measured ones (in Carrier and Wei, arXiv:cond-mat/0403409), while its gaps are usually too narrow, and its spin splittings have had only one test against measurement (Sakano et al., arXiv:1205.3005)."}, "notes": ["The bands, and so the gap, were made self-consistent with spin–orbit coupling, with no atom moved.", "The crystal has an inversion, which with time reversal keeps every level twofold, so no band's spins are split.", "Coordinates of k are in the reciprocal axes of the conventional cell.", "The remaining notes are on the crystal's structure and ground state.", "Nearly all the compounds of Fr from which the hull is built are copies of like elements' compounds, so a missing competing phase is likelier than usual.", "The gap of a halide in r²SCAN is typically 25 to 35% too narrow, by our tests."], "values": {"r²SCAN_gap_without_the_coupling_eV": 3.56, "r²SCAN_gap_with_the_coupling_eV": 3.5, "valence_top_at": "Γ", "conduction_bottom_at": "zone-boundary point k = (0, 0, 1)", "valence_spin_splitting_meV": 0, "valence_spin_splitting_coefficient_α_eV_Å": 0, "conduction_spin_splitting_meV": 0, "conduction_spin_splitting_coefficient_α_eV_Å": 0}, "structure": {"cell": {"a": 6.953, "c": 12.525}, "sites": [["Fr", "4a", 0, 0, 0.25], ["I", "4d", 0, 0.5, 0], ["F", "16l", 0.1461, 0.6461, 0.1154]], "relaxed_in": "r²SCAN", "starting_structure": "a guess, made by putting other elements into another crystal's structure, with its cell estimated from like compounds, by learned potentials and a fit to DFT's volumes"}, "ground_state": {"method": "r²SCAN", "program": "dft", "energy_above_hull_meV_per_atom": 0, "magnetic_order": "none"}, "notes_on_the_results": {"notes": ["Without the coupling, neither edge is a threefold level that lies clear of the other bands, so no split-off energy is given."]}, "run_times": {"this_property": ["r²SCAN+SOC single point with band energies (12 atoms, 32 k-points, with a search for the band edges over many further k-points): 87 s on 16 vCPUs (Intel Xeon)."]}}